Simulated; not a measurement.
{"formula": "Ti0.5Sc0.5Au4", "space_group": "I4/m", "property": "random alloy", "of": {"alloy": "Ti1-xScxAu4", "x": 0.5}, "method": {"name": "r²SCAN on a special quasirandom cell of 80 atoms, at 0 K and without the entropy of mixing", "program": "The DFT code, and icet 4.0 for the arrangement", "known_error": "We have no test on such alloys, and in our tests on eight alloys of two metals, the mixing energy missed the measured or fitted one by 17 meV per atom on average, and by 48 in Cu–Au."}, "notes": ["The distances are means over each shared site's 12 nearest atoms.", "The formation energy is relative to hcp Sc (ferromagnetic in r²SCAN, unlike the real metal; the moments lower that metal by about 40 meV per Sc atom), ω-Ti (lower in r²SCAN than its usual form) and fcc Au."], "values": {"mixing_energy_meV_per_atom": -6.1, "interaction_parameter_eV_per_shared_site": -0.122, "formation_energy_eV_per_atom": -0.45, "net_spin_moment_μB_per_atom": 0.0, "density_g_per_cm3": 16.02, "volume_Å3_per_atom": 17.3, "volume_above_vegards_law_percent": -0.3, "mean_nearest_neighbour_distances_Å": {"Ti–Au": 2.87, "Sc–Au": 2.91}}, "structure": {"cell": {"a": 6.561, "c": 4.019}, "sites": [[{"Ti": 0.5, "Sc": 0.5}, "2a", 0, 0, 0], ["Au", "8h", 0.2052, 0.3965, 0]], "relaxed_in": "r²SCAN", "starting_structure": "one between the relaxed TiAu4 and ScAu4, both begun in the structure of TiAu4, which is a calculated one from the Materials Project"}, "ground_state": {"method": "r²SCAN", "program": "dft", "energy_above_hull_meV_per_atom": 0}, "notes_on_the_results": {"notes": ["The mixing energy takes the end members on the cell's own k-points, and would be −6.4 meV per atom with them on their usual meshes. In our tests on small cells of metals, the k-points left errors of up to 4 meV per atom in the mixing energy.", "The cell's spins were started in the antiferromagnetic order that was found for TiAu4. No other start was tried, so a lower state may exist, and a real alloy's spins may be disordered. The mixing energy is taken from each end member's own lowest state, which for ScAu4 has no moments.", "The cell ended with next to no moment.", "The structure is the supercell's average, in TiAu4's symmetry, and the atoms lie up to 0.06 Å from its sites. A learned potential took the relaxation's first steps, and DFT finished it."]}, "run_times": {"this_property": ["r²SCAN single point, 9 runs: from 8 s (5 atoms, 96 k-points, spin-polarised) to 33 s (5 atoms, 1,215 k-points, spin-polarised) on 4 vCPUs, summing to 2.5 min.", "r²SCAN single point, 3 runs (10 atoms, spin-polarised): from 12 s (324 k-points, light settings) to 14 s (648 k-points) on 16 vCPUs (AMD EPYC), summing to 40 s.", "r²SCAN relaxation, 3 runs (spin-polarised): from 9 s to 14 s (both of those: 5 atoms, 500 k-points, 5 steps) on 16 vCPUs (Intel Xeon), summing to 33 s.", "r²SCAN single point with band energies (10 atoms, 648 k-points, bands at 189 k-points, spin-polarised): 19 s on 16 vCPUs (AMD EPYC).", "r²SCAN single point with density of states (10 atoms, 128 k-points, 1,024-point k-mesh for the density of states, spin-polarised): 14 s on 16 vCPUs (AMD EPYC).", "r²SCAN+SOC single point with density of states (10 atoms, 128 k-points, 1,024-point k-mesh for the density of states): 2.8 min on 16 vCPUs (AMD EPYC).", "The learned potential PET-MAD, first guess at the structure, which DFT may not use (5 atoms): 11 s on 4 vCPUs (Intel Xeon).", "r²SCAN single point, 5 runs (5 atoms): from 6 s (96 k-points, spin-polarised) to 12 s (500 k-points, spin-polarised, light settings) on 4 vCPUs (AMD EPYC), summing to 43 s.", "r²SCAN single point, 3 runs: from 17 s (10 atoms, 512 k-points, spin-polarised) to 3.3 min (80 atoms, 4×4×4 k-mesh) on 16 vCPUs, summing to 3.9 min.", "r²SCAN relaxation (5 atoms, 384 k-points, 5 steps): 11 s on 4 vCPUs (AMD EPYC).", "r²SCAN relaxation, 2 runs (80 atoms, 3×3×3 k-mesh, spin-polarised, 4 steps): 8.6 to 10 min each on 16 vCPUs.", "r²SCAN single point with band energies (5 atoms, 500 k-points, bands at 366 k-points): 13 s on 4 vCPUs (AMD EPYC).", "The learned potential PET-OMat, relaxations of the shaken end members, with the choice of their supercell (80 atoms): 24 s on 4 vCPUs (Intel Xeon).", "icet and the learned potential PET-OMat, search for a special quasirandom structure, and its relaxation to start DFT from (80 atoms): 39 s on 4 vCPUs (Intel Xeon).", "Together these used 7.7 vCPU-hours.", "Of these, the runs added for a random alloy's supercell (methods run: r²SCAN, a learned potential) used 6.9 vCPU-hours.", "A calculation may also rest on runs that weren't added for it.", "Its runs, timed or not, include those on its pure end members."]}}